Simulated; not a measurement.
{"formula": "LuVO3", "space_group": "Pnma", "property": "surface energy and band edges", "of": {"face": "(0 1 0)", "termination": "half a plane of V, with O at 0.46 Å beneath it as cut"}, "method": {"name": "r²SCAN+U (U = 1 eV on V) on a slab", "program": "dft"}, "notes": ["The cut leaves half of one plane on each side, and a face that ends in a whole plane can have very different values.", "The cut breaks 20.5 V–O (1.97 to 2.08 Å) and 13.7 Lu–O (2.66 Å) bonds per nm², for the two new faces together.", "In the slab, the orbitals that have a U started from the crystal's own filling. The free atoms were slightly shaken. The outer ions' other fillings weren't searched, and one may lie lower.", "The slab is bare and stoichiometric. A learned potential (PET-OMat) chose its cut and starting positions, from which r²SCAN+U relaxed it.", "The remaining notes are on the crystal's structure and ground state.", "In our tests on oxides, the gap in r²SCAN with a U missed measured ones by 0.5 eV on average, and was about as often too wide as too narrow.", "r²SCAN+U can choose the wrong magnetic order, or give one to a crystal that really has none."], "caution": "Some of these results are doubtful; see the notes after them.", "structure": {"cell": {"a": 5.634, "b": 7.479, "c": 5.195}, "sites": [["Lu", "4c", 0.0737, 0.25, 0.4784], ["V", "4a", 0, 0, 0], ["O", "4c", 0.4494, 0.25, 0.6252], ["O", "8d", 0.1863, 0.5617, 0.6912]], "relaxed_in": "r²SCAN+U (U = 1 eV on V)", "starting_structure": "a calculated one from the Materials Project", "slab": {"atoms": 40, "thickness_A": 15.0, "surface_cell": {"a": 5.2, "b": 5.63, "gamma": 90.0}}}, "values": {"surface_energy_J_per_m2": null, "ionisation_energy_eV": null, "electron_affinity_eV": null}, "ground_state": {"method": "r²SCAN+U", "program": "dft", "energy_above_hull_meV_per_atom": 0, "magnetic_order": "ferromagnetic"}, "notes_on_the_results": {"notes": ["The slab, or the cell that it's set against, may not have kept the crystal's state of spins and orbitals. So its figures are unreliable, and none is given as a value."], "on_the_method": {"known_error": "None applies, since it gives no value."}}, "run_times": {"this_property": ["The learned potential PET-OMat, first guess at the structure, which DFT may not use (20 atoms): 8 s on 4 vCPUs (AMD EPYC).", "The learned potential PET-OMat, screening and relaxations of candidate slabs, 4 runs: from 83 s (at most 96 atoms, 1 face) to 7.4 min (at most 178 atoms, 5 faces) on 16 vCPUs, summing to 15 min.", "r²SCAN+U relaxation in a fixed cell, with its SCF unconverged (80 atoms, 6 k-points, spin-polarised, cell with vacuum): 25 min on 16 vCPUs (AMD EPYC).", "r²SCAN+U relaxation in a fixed cell (80 atoms, 6 k-points, spin-polarised, cell with vacuum, 6 steps): 2.0 h on 32 vCPUs (AMD EPYC).", "r²SCAN+U relaxation in a fixed cell, 6 runs (spin-polarised): from 1.7 min (20 atoms, 54 k-points, 4 steps) to 30 min (40 atoms, 12 k-points, cell with vacuum, 10 steps) on 16 vCPUs (AMD EPYC), summing to 64 min.", "r²SCAN+U single point, 3 runs (20 atoms, spin-polarised): from 82 s (60 k-points) to 2.1 min (54 k-points) on 4 vCPUs (Intel Xeon), summing to 5.4 min.", "r²SCAN+U single point, 8 runs (spin-polarised): from 28 s (20 atoms, 150 k-points) to 11 min (80 atoms, 12 k-points, cell with vacuum) on 16 vCPUs (AMD EPYC), summing to 30 min.", "r²SCAN+U single point, 2 runs (60 atoms, spin-polarised, cell with vacuum): 27 min (16 k-points) and 27 min (110 k-points) on 32 vCPUs (AMD EPYC).", "r²SCAN+U single point with band energies (60 atoms, 12 k-points, bands at 29 k-points, spin-polarised, cell with vacuum): 11 min on 16 vCPUs (AMD EPYC).", "r²SCAN+U single point with band energies (20 atoms, 32 k-points, bands at 1 k-point, spin-polarised): 66 s on 4 vCPUs (Intel Xeon).", "HSE06 single point with band energies (20 atoms, 32 k-points, bands at 5 k-points, spin-polarised): 3.6 min on 16 vCPUs (AMD EPYC).", "HSE06 single point (40 atoms, 6 k-points, spin-polarised, cell with vacuum): 48 min on 16 vCPUs (AMD EPYC).", "Together these used 145 vCPU-hours.", "These runs were for 4 cuts of its faces together."]}}